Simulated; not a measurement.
{"formula": "TiVMo4", "space_group": "C2/m", "property": "orbital make-up of the electronic states", "method": {"name": "r²SCAN, with Löwdin's projections of the states", "program": "our DFT code", "known_error": "In our tests on 61 crystals, our DFT code and VASP agreed within 0.05 eV on a centre and 1 point on a share nine times in ten, but another choice of orbitals often changes a share by 10 to 60% of itself, and typically moves a centre by 0.1 eV, or by 0.3 for an early metal's d and 0.7 for a metal's p."}, "notes": ["Our DFT code projects the states on free atoms' orbitals, made orthogonal by Löwdin's method, and our own script averages over energy, so counts and shares are approximate.", "A shell's centre is the mean energy of the middle 80% of its filled states, over all its element's atoms, and its marks are the means around their 10% and 90% points. Its count includes its share of the bonds, so a formally empty shell has one too.", "Energies are from the Fermi level, and states are counted down to −17 eV. A shell may have gaps between its marks, so its centre is a mean and needn't be a level. Weight in a distant band can pull a mark far out, and the centre too.", "Densities of states are of both spins, and are converged to about 5%, except beside narrow peaks and in dips. Those at the Fermi level are averaged over about 0.1 eV, so beside a steep edge they take in its tail.", "The rest of the states lies in shells that aren't named, such as most elements' outer s, or in no orbital, as between the atoms. Most metals' empty p shells aren't projected on, so their neighbours' counts and shares take in part of that weight."], "values": {"filled_shells": {"Ti 3d": {"electrons_per_atom": 2.8, "centre_eV": -1.61, "lower_mark_eV": -3.5, "upper_mark_eV": -0.3}, "V 3d": {"electrons_per_atom": 3.8, "centre_eV": -1.63, "lower_mark_eV": -3.5, "upper_mark_eV": -0.4}, "Mo 4d": {"electrons_per_atom": 5.3, "centre_eV": -2.23, "lower_mark_eV": -4.0, "upper_mark_eV": -0.6}}, "states_at_the_fermi_level_per_eV_per_atom": 0.65, "mean_states_per_eV_per_atom_in_ranges_from_the_fermi_level": {"−1.5 to 0 eV": 1.24, "−0.3 to 0 eV": 0.82, "0 to 0.3 eV": 0.52, "0 to 1.5 eV": 0.6}, "shares_at_the_fermi_level_percent": {"Mo 4d": 43, "Ti 3d": 19, "V 3d": 19, "the rest": 19}, "states_at_the_fermi_level_per_eV_per_atom_of_its_element": {"Ti 3d": 0.76, "V 3d": 0.74, "Mo 4d": 0.41}}, "structure": {"cell": {"a": 9.888, "b": 3.116, "c": 6.233, "beta": 108.43}, "sites": [["Ti", "2a", 0, 0, 0], ["V", "2c", 0, 0, 0.5], ["Mo", "4i", 0.331, 0, 0.1693], ["Mo", "4i", 0.3309, 0, 0.6619]], "relaxed_in": "r²SCAN", "starting_structure": "a calculated one from the Alexandria database"}, "ground_state": {"method": "r²SCAN", "program": "our DFT code", "energy_above_hull_meV_per_atom": 13, "magnetic_order": "none"}, "notes_on_the_results": {"notes": ["Within 1.5 eV of the Fermi level the density of states, per eV and atom and averaged over about 0.1 eV, is highest (1.66) at −0.75 eV. It stays above half of that from −2.18 to −0.18 eV, which reaches beyond those 1.5 eV. Within 1.5 eV of the Fermi level it is lowest (0.46) at +0.35 eV."]}, "run_times": {"this_property": ["Our DFT code, r²SCAN single point with density of states (6 atoms, 864 k-points, 5,324-point k-mesh for the density of states): 32 s on 16 vCPUs (AMD EPYC)."]}}